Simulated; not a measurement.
{"formula": "Cs5N2I4", "space_group": "P2/m", "property": "orbital make-up of the electronic states", "method": {"name": "r²SCAN+rVV10, with Löwdin's projections of the states", "program": "our DFT code", "known_error": "In our tests on 61 crystals, our DFT code and VASP agreed within 0.05 eV on a centre and 1 point on a share nine times in ten, but another choice of orbitals often changes a share by 10 to 60% of itself, and typically moves a centre by 0.1 eV, or by 0.3 for an early metal's d and 0.7 for a metal's p."}, "notes": ["Our DFT code projects the states on free atoms' orbitals, made orthogonal by Löwdin's method, and our own script averages over energy, so counts and shares are approximate.", "A shell's centre is the mean energy of the middle 80% of its filled states, over all its element's atoms, and its marks are the means around their 10% and 90% points. Its count includes its share of the bonds, so a formally empty shell has one too.", "Energies are from the valence-band top, and states are counted down to −12 eV, or −17 for Cs 5p. A shell may have gaps between its marks, so its centre is a mean and needn't be a level. Weight in a distant band can pull a mark far out, and the centre too.", "The shares of the highest filled and the lowest empty state are means over any states that are degenerate with them. Those within 0.3 eV can differ, since a flatter band nearby can outweigh that state.", "The rest of the states lies in shells that aren't named, such as most elements' outer s, or in no orbital, as between the atoms. Most metals' empty p shells aren't projected on, so their neighbours' counts and shares take in part of that weight.", "The empty d shell of Cs isn't projected on, so the other atoms' shares take in part of that weight.", "These states are calculated without spin–orbit coupling, which would split Cs 5p and I 5p.", "The remaining notes are on the crystal's structure and ground state.", "r²SCAN+rVV10 can choose the wrong magnetic order, or give one to a crystal that really has none."], "caution": "Some of these results are doubtful; see the notes after them.", "structure": {"cell": {"a": 9.97, "b": 4.62, "c": 10.325, "beta": 91.71}, "sites": [["Cs", "1a", 0, 0, 0], ["Cs", "2m", 0.2004, 0, 0.4069], ["Cs", "2m", 0.3907, 0, 0.8263], ["N", "2m", 0.4834, 0, 0.5535], ["I", "2n", 0.105, 0.5, 0.7021], ["I", "2n", 0.2996, 0.5, 0.1173]], "relaxed_in": "r²SCAN+rVV10", "starting_structure": "a calculated one from the Alexandria database"}, "values": {"filled_shells": {"Cs 5p": {"electrons_per_atom": 6.0, "centre_eV": -10.56, "lower_mark_eV": -10.9, "upper_mark_eV": -10.2}, "N 2p": {"electrons_per_atom": 3.4, "centre_eV": -7.01, "lower_mark_eV": -10.1, "upper_mark_eV": -2.3}, "I 5p": {"electrons_per_atom": 5.7, "centre_eV": -4.02, "lower_mark_eV": -4.5, "upper_mark_eV": -3.6}}, "shares_within_0.3_eV_of_the_valence_band_top_percent": {"N 2p": 82, "the rest": 18}, "shares_within_0.3_eV_of_the_conduction_band_bottom_percent": {"N 2p": 78, "the rest": 22}, "shares_of_the_highest_filled_state_percent": {"N 2p": 83, "the rest": 16}, "shares_of_the_lowest_empty_state_percent": {"N 2p": 75, "the rest": 25}}, "ground_state": {"method": "r²SCAN+rVV10", "program": "our DFT code", "energy_above_hull_meV_per_atom": 32, "magnetic_order": "antiferromagnetic", "kind_of_order_is_decided_in_this_method": false}, "notes_on_the_results": {"notes": ["What a shell has below the lowest energy that is counted, as in the 2s bands of N, O and F, is left out, so its count can be short. That limit may run through a band here, so the marks and centres of N 2p may depend on it.", "The highest energy at which Cs 5p holds most of the states is −9.49 eV, and the next band begins 1.85 eV above that.", "The remaining notes are on the crystal's structure and ground state.", "The magnetic order is undecided, since the lowest states are too close to rank with confidence. Each spin is spread over several atoms or lies between them. The spin density's absolute value adds up to 1.06 μB per formula unit, and the moments within atomic spheres, without their signs, to 0.30. The state that counts as parallel spins has a net moment of 1.00 μB per formula unit.", "Where a spin is spread over several atoms, as here, the gap in r²SCAN+rVV10 was typically about half of HSE06's in our tests.", "Another opposed order of its spins, which wasn't relaxed, may lie as low, and would have somewhat different moments and bands."]}, "run_times": {"this_property": ["Our DFT code, r²SCAN+rVV10 single point with density of states (22 atoms, 4×4×4 k-mesh, 7×7×7 k-mesh for the density of states, spin-polarised): 11 min on 16 vCPUs (Intel Xeon)."]}}